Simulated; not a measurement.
{"material": "amorphous SiO₂/largely crystalline HfO₂ with an oxide layer of 75% Dy and 25% Sm", "family": "dipole layers between amorphous silica and largely crystalline hafnia", "design": {"dopant": "Dy", "codopant": "Sm", "share": 25}, "added_cations_1e14_per_cm2": {"Dy": 5.44, "Sm": 1.81}, "method": "Learned potentials made this structure. NEP89 quenched the two films, and PET-MAD relaxed them, and then, with every mass set to 25 u, melted the middle of the stack at 5000 K, held it at 3200 K for 4.5 ps, cooled it to 1400 K in 9 ps and then to 100 K, and relaxed it. r²SCAN in our DFT code at 500 eV (PAW, Γ point, dipole correction) then relaxed it for up to 12 steps, towards 0.12 eV/Å. Atoms tagged 0 stayed where the potentials put them, and those tagged 2 moved as one body. The undoped stacks' and crystalline oxides' values were calculated beforehand in our DFT code, with the same PAW files. A threshold shift is the vacuum step of a blank, which is the same stack with a layer of HfO₂, less this stack's. The learned potential is poor for open 4f shells, so it melted Y in place of Dy, and only the DFT relaxation tells the two apart. There Dy is trivalent, with its 4f electrons held in the core, so their levels are left out of the gap. The learned potential is poor for open 4f shells, so it melted Y in place of Sm, and only the DFT relaxation tells the two apart. There Sm is trivalent, with its 4f electrons held in the core, so their levels are left out of the gap.", "check_against_measurements": "This method missed its check: for six elements, differences between mean shifts were 0.32 V off, where 0.25 was allowed and predicting no change gives 0.44. That supports a large change's direction, and not its size. The other quantities are unchecked. Measured with Dy alone, in other stacks: about −0.25 V from a 1 nm cap, of which an unknown share reached the interface (Van Elshocht et al., Journal of Vacuum Science and Technology B 27, 209, 2009). No measured shift was compared for Sm.", "limits": "There is no silicon channel, gate metal or fixed charge, and the layer was put at the interface by hand. The potentials have no explicit long-range electrostatics. PET-MAD's energies favour large dipoles more than r²SCAN's do, so it probably exaggerates differences between layers. The slab's free faces can set its gap. The melt's height is fixed by an assumed volume for each oxide, which the added thickness mostly repeats.", "note": "This is one small glass. Its step scatters from glass to glass by 0.6 to 1.2 V, depending on the layer, so only the mean of many is a prediction. A state's shares are as our DFT code divides it among the atoms, and another division would give other shares.", "caution": "Some of these results are doubtful; see the notes after them.", "zero_of_the_shifts": "The blank only adds HfO₂ to HfO₂, which should shift nothing, yet its vacuum step lies 0.26 ± 0.05 V from that of the stack with no layer, for an unknown cause. So the zero of these shifts is unsure by about that much, and those from the blank were mostly more negative than the measured ones.", "threshold_shift_of_all_cells_V": {"mean": -0.396, "standard_error": 0.062, "cells": 128, "mean_from_the_stack_with_no_layer": -0.131}, "r2SCAN": {"vacuum_step_hafnia_less_silica_eV": -2.049, "slab_gap_eV": 3.902, "highest_filled_state_shares": {"O": 0.96, "Si": 0.02, "Hf": 0.0, "Dy": 0.02, "Sm": 0.0}, "lowest_empty_state_shares": {"O": 0.4, "Si": 0.0, "Hf": 0.6, "Dy": 0.0, "Sm": 0.0}, "threshold_shift_V": 0.457, "largest_force_left_eV_per_angstrom": 1.345, "dopants": {"Dy": {"effective_coordination_number": 5.61, "oxygen_bond_angstrom": 2.263, "share_of_its_oxygens_on_Si": 0.5, "share_of_its_oxygens_on_Hf": 0.57}, "Sm": {"effective_coordination_number": 5.77, "oxygen_bond_angstrom": 2.357, "share_of_its_oxygens_on_Si": 0.27, "share_of_its_oxygens_on_Hf": 0.73}}, "Si_O_Si_bridges": 42, "oxygens_on_one_Si": 12, "O_O_bonds": 0}, "structure_from_the_learned_potentials": {"cell_angstrom": [10.5, 10.5, 29.0], "elements": "O O O Si O Si O Si O O O Si Si O Si O Si O O Si O O O Si Si O O O Si Si O Si O Si O Si O Si O Si O O Si O Si O O O O Si O O O O O O O O O O Si O Si O Si O O O O O Si O O O O O Hf O Hf Hf Hf Hf O O O O Hf O O Hf O O Hf O O Hf O O Hf O O O Hf O O O O Hf O Hf Hf O O O Hf O Hf O Hf O Hf O O Hf O O O O O O O O O O Hf Hf O Hf O Hf O O Hf O Dy O O Dy Dy O Sm O O O Dy O Sm O O O Dy O Dy O", "tags": "00010110010111000001011011011100011010101001101101001010110000110101000111112111221121212222221222112111212122122211121211122221211211212212211211111111111111111111", "positions_angstrom": [[5.747, 2.725, 7.593], [1.735, 3.892, 5.624], [0.318, 4.396, 7.771], [6.13, 3.221, 9.117], [6.294, 5.914, 7.453], [3.673, 4.611, 10.598], [10.231, 4.606, 12.96], [0.259, 4.372, 6.143], [9.318, 0.576, 5.362], [6.688, 1.509, 12.972], [5.131, 6.697, 5.357], [9.493, 9.7, 10.529], [0.917, 4.804, 9.242], [3.536, 3.891, 12.046], [8.843, 1.992, 6.023], [10.344, 5.91, 5.74], [7.461, 5.685, 8.555], [9.013, 8.357, 6.002], [1.593, 8.544, 7.726], [6.769, 8.062, 10.569], [6.5, 4.325, 5.402], [5.439, 8.764, 9.915], [9.787, 0.584, 14.171], [5.953, 2.95, 6.004], [1.341, 7.997, 9.209], [6.552, 8.086, 12.205], [3.918, 0.04, 8.589], [10.449, 4.136, 10.379], [0.272, 6.139, 13.331], [4.155, 8.929, 8.952], [9.634, 3.344, 5.533], [9.035, 6.769, 6.204], [1.346, 0.962, 8.395], [10.088, 3.432, 11.803], [8.616, 2.834, 11.732], [6.416, 5.857, 5.823], [0.201, 8.77, 10.015], [2.049, 9.017, 6.244], [6.5, 2.181, 10.32], [10.226, 0.905, 8.426], [7.117, 6.623, 9.872], [4.352, 7.884, 7.696], [3.193, 3.701, 6.352], [1.012, 6.438, 9.238], [5.516, 8.158, 13.561], [0.735, 9.336, 5.386], [2.813, 8.472, 9.876], [3.868, 6.183, 10.877], [9.304, 1.963, 7.592], [7.014, 2.655, 11.827], [8.743, 6.346, 7.777], [9.842, 10.011, 7.699], [1.259, 5.837, 14.609], [4.4, 3.028, 5.439], [8.054, 9.029, 10.303], [3.531, 5.275, 6.833], [4.913, 4.108, 9.65], [2.387, 4.289, 9.615], [7.236, 1.981, 5.688], [2.794, 10.474, 6.351], [9.833, 9.723, 6.099], [7.792, 6.409, 5.249], [0.266, 0.582, 12.861], [0.457, 2.097, 12.246], [3.943, 6.858, 6.459], [9.662, 0.7, 9.916], [7.516, 4.09, 8.872], [9.712, 9.978, 12.112], [2.828, 7.73, 5.646], [3.059, 2.506, 7.474], [2.815, 0.906, 7.704], [6.424, 4.051, 12.328], [5.988, 0.247, 19.094], [7.605, 2.701, 18.054], [9.704, 7.191, 14.042], [2.272, 8.045, 20.055], [0.526, 5.548, 23.321], [4.495, 5.147, 18.756], [2.687, 3.983, 18.467], [0.572, 1.527, 19.576], [2.277, 8.212, 22.216], [7.525, 5.548, 23.321], [4.11, 2.595, 18.099], [3.785, 0.071, 17.792], [7.526, 6.801, 21.737], [3.994, 8.026, 18.021], [9.275, 8.212, 22.219], [5.749, 2.634, 20.151], [7.523, 4.077, 21.933], [5.772, 2.961, 22.223], [0.524, 9.327, 21.933], [9.274, 4.4, 23.748], [7.526, 0.296, 23.327], [7.523, 1.55, 21.745], [2.18, 0.227, 19.704], [0.525, 0.295, 23.327], [5.78, 9.649, 23.748], [2.275, 4.398, 23.75], [6.463, 1.585, 14.943], [2.363, 2.674, 20.122], [7.528, 9.329, 21.93], [5.8, 7.56, 20.098], [7.607, 6.818, 19.512], [5.813, 3.418, 15.38], [5.77, 1.593, 23.699], [9.07, 0.27, 19.573], [2.273, 6.841, 23.688], [0.471, 6.608, 19.617], [5.775, 6.844, 23.69], [4.024, 5.548, 23.319], [9.225, 4.07, 18.249], [4.022, 4.075, 21.931], [9.273, 9.647, 23.751], [9.277, 1.591, 23.699], [2.346, 9.283, 18.23], [9.277, 8.019, 20.036], [10.004, 1.13, 16.101], [2.272, 1.588, 23.701], [9.326, 9.257, 18.304], [5.772, 4.403, 23.745], [4.105, 1.255, 19.525], [0.016, 5.555, 17.387], [9.545, 9.09, 16.2], [2.273, 2.958, 22.226], [0.525, 6.8, 21.735], [4.025, 6.801, 21.735], [2.278, 9.646, 23.746], [2.799, 4.421, 16.572], [9.277, 6.842, 23.693], [0.733, 3.097, 18.235], [2.14, 5.552, 19.623], [0.525, 1.548, 21.744], [0.521, 8.086, 18.194], [7.54, 8.339, 18.104], [9.273, 2.96, 22.224], [3.954, 6.816, 19.617], [4.022, 1.549, 21.743], [5.778, 8.212, 22.216], [7.457, 5.352, 18.134], [4.027, 0.296, 23.326], [4.03, 9.328, 21.932], [9.313, 2.79, 20.027], [7.442, 1.538, 19.659], [0.525, 4.075, 21.933], [5.833, 3.905, 17.589], [9.338, 5.481, 19.794], [6.493, 8.556, 14.791], [3.035, 7.67, 12.084], [0.981, 3.922, 15.698], [0.319, 0.314, 17.819], [5.633, 9.495, 17.26], [2.07, 8.981, 16.152], [1.658, 10.333, 13.078], [7.866, 0.613, 15.938], [8.566, 9.113, 14.265], [5.012, 0.446, 15.491], [2.888, 0.034, 14.894], [4.751, 6.719, 13.618], [9.512, 3.046, 16.292], [4.247, 9.158, 13.344], [0.508, 7.378, 16.049], [1.094, 6.852, 12.177], [4.863, 4.562, 13.565], [1.346, 1.685, 15.448]]}, "structure_after_r2SCAN": {"cell_angstrom": [10.5, 10.5, 29.0], "elements": "O O O Si O Si O Si O O O Si Si O Si O Si O O Si O O O Si Si O O O Si Si O Si O Si O Si O Si O Si O O Si O Si O O O O Si O O O O O O O O O O Si O Si O Si O O O O O Si O O O O O Hf O Hf Hf Hf Hf O O O O Hf O O Hf O O Hf O O Hf O O Hf O O O Hf O O O O Hf O Hf Hf O O O Hf O Hf O Hf O Hf O O Hf O O O O O O O O O O Hf Hf O Hf O Hf O O Hf O Dy O O Dy Dy O Sm O O O Dy O Sm O O O Dy O Dy O", "tags": "00010110010111000001011011011100011010101001101101001010110000110101000111112111221121212222221222112111212122122211121211122221211211212212211211111111111111111111", "positions_angstrom": [[5.747, 2.725, 7.593], [1.735, 3.892, 5.624], [0.318, 4.396, 7.771], [6.201, 3.114, 9.127], [6.294, 5.914, 7.453], [3.713, 4.578, 10.613], [10.492, 4.726, 12.808], [0.259, 4.372, 6.143], [9.318, 0.576, 5.362], [7.476, 0.968, 12.738], [5.131, 6.697, 5.357], [9.526, 9.684, 10.418], [0.999, 4.839, 9.175], [3.434, 4.129, 12.168], [8.843, 1.992, 6.023], [10.344, 5.91, 5.74], [7.461, 5.685, 8.555], [9.013, 8.357, 6.002], [1.593, 8.544, 7.726], [6.829, 8.092, 10.459], [6.5, 4.325, 5.402], [5.493, 8.786, 9.853], [9.982, 0.794, 13.881], [5.953, 2.95, 6.004], [1.41, 7.98, 9.217], [6.748, 8.089, 12.081], [3.918, 0.04, 8.589], [10.417, 4.307, 10.264], [0.417, 6.374, 12.825], [4.157, 8.928, 8.953], [9.634, 3.344, 5.533], [9.035, 6.769, 6.204], [1.346, 0.962, 8.395], [10.115, 3.563, 11.645], [8.557, 3.216, 11.721], [6.416, 5.857, 5.823], [0.175, 8.752, 9.85], [2.049, 9.017, 6.244], [6.696, 1.977, 10.205], [10.226, 0.905, 8.426], [7.142, 6.608, 9.862], [4.352, 7.884, 7.696], [3.193, 3.701, 6.352], [1.18, 6.424, 9.0], [5.719, 8.067, 13.393], [0.735, 9.336, 5.386], [2.855, 8.46, 9.91], [4.053, 6.167, 10.592], [9.304, 1.963, 7.592], [7.161, 2.258, 11.747], [8.743, 6.346, 7.777], [9.842, 10.011, 7.699], [1.729, 6.278, 13.85], [4.4, 3.028, 5.439], [8.085, 9.064, 10.152], [3.531, 5.275, 6.833], [4.958, 3.828, 9.824], [2.41, 4.235, 9.651], [7.236, 1.981, 5.688], [2.794, 10.474, 6.351], [9.833, 9.723, 6.099], [7.792, 6.409, 5.249], [0.415, 0.673, 12.549], [0.465, 2.206, 11.941], [3.943, 6.858, 6.459], [9.646, 0.732, 9.907], [7.516, 4.09, 8.872], [9.865, 9.936, 11.984], [2.828, 7.73, 5.646], [3.059, 2.506, 7.474], [2.815, 0.906, 7.704], [6.112, 3.12, 12.633], [6.361, 0.393, 18.744], [8.252, 2.728, 17.533], [9.91, 7.354, 13.62], [2.755, 8.125, 19.514], [1.041, 5.683, 22.75], [4.811, 5.353, 17.85], [3.08, 4.099, 17.582], [1.082, 1.671, 19.04], [2.792, 8.347, 21.646], [8.04, 5.684, 22.75], [4.531, 2.74, 17.541], [4.157, 0.256, 17.225], [8.041, 6.936, 21.167], [4.42, 8.2, 17.504], [9.79, 8.347, 21.649], [6.294, 2.875, 19.533], [8.039, 4.212, 21.363], [6.287, 3.096, 21.653], [1.039, 9.462, 21.363], [9.789, 4.536, 23.178], [8.042, 0.431, 22.756], [8.038, 1.685, 21.175], [2.68, 0.335, 19.252], [1.04, 0.43, 22.757], [6.295, 9.784, 23.178], [2.79, 4.533, 23.18], [6.906, 1.815, 14.572], [2.824, 2.868, 19.483], [8.043, 9.464, 21.359], [6.287, 7.578, 19.509], [8.127, 6.93, 18.959], [6.303, 3.561, 15.304], [6.285, 1.728, 23.129], [9.548, 0.377, 19.049], [2.788, 6.976, 23.118], [1.028, 6.759, 19.126], [6.29, 6.978, 23.12], [4.539, 5.683, 22.749], [9.77, 4.191, 17.62], [4.537, 4.21, 21.36], [9.788, 9.782, 23.181], [9.792, 1.726, 23.129], [2.78, 9.421, 17.697], [9.784, 8.142, 19.519], [10.442, 1.346, 15.722], [2.788, 1.723, 23.131], [9.815, 9.366, 17.784], [6.288, 4.538, 23.175], [4.482, 1.404, 18.984], [0.568, 5.518, 16.514], [9.949, 9.259, 15.713], [2.788, 3.093, 21.655], [1.04, 6.935, 21.165], [4.54, 6.936, 21.165], [2.793, 9.781, 23.176], [3.281, 4.236, 15.531], [9.792, 6.976, 23.122], [1.159, 3.103, 17.545], [2.592, 5.616, 18.851], [1.04, 1.683, 21.173], [0.972, 8.14, 17.643], [8.045, 8.426, 17.597], [9.788, 3.095, 21.654], [4.422, 6.902, 18.991], [4.537, 1.684, 21.173], [6.293, 8.347, 21.646], [8.003, 5.443, 17.62], [4.542, 0.43, 22.756], [4.545, 9.463, 21.362], [9.87, 2.926, 19.498], [7.953, 1.596, 19.117], [1.04, 4.21, 21.363], [6.398, 3.968, 17.408], [9.936, 5.61, 19.127], [6.703, 8.578, 14.576], [3.176, 7.321, 12.113], [1.203, 4.128, 14.793], [0.862, 0.382, 17.352], [6.145, 9.7, 16.723], [2.444, 9.091, 15.665], [1.841, 10.506, 12.674], [8.095, 0.601, 15.661], [8.711, 9.359, 13.892], [5.417, 0.71, 14.952], [3.269, 0.206, 14.426], [5.07, 6.577, 13.498], [9.848, 3.23, 15.61], [4.393, 8.985, 13.132], [0.855, 7.558, 15.484], [1.097, 6.906, 11.522], [4.757, 4.46, 13.895], [1.641, 1.876, 14.935]]}, "notes_on_the_results": {"known_limit": "Where our DFT code holds a lanthanide's 4f shell in the core, it uses pslibrary's PAW files with an added f projector. That projector was set by agreement with VASP, so a repeat in VASP isn't wholly independent. "}, "run_times": ["melt and quench of 2 cells with the learned potential PET-MAD, 64 runs (164 atoms): 2,102 to 5,793 s each on 4 vCPUs (AMD EPYC, Intel Xeon).", "r²SCAN relaxation in our DFT code, 128 runs (164 atoms): 162 to 1,256 s each on 16 vCPUs (AMD EPYC, Intel Xeon).", "HSE06 single point in our DFT code, 4 runs (164 atoms): 432 to 1,277 s each on 16 vCPUs (AMD EPYC, Intel Xeon)."]}